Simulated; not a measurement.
{"formula": "C6H18FeHgN4S5Sb2", "space_group": "P-1", "property": "Bader charges", "method": {"name": "r²SCAN+rVV10, with Bader's analysis of the density", "program": "our DFT code", "known_error": "In our tests on over 100 crystals, our DFT code's and VASP's mean charges of an element differed by 0.01 e in the median, and by about 0.3 e at most, in perchlorates, where our DFT code's match a calculation with all the electrons."}, "notes": ["Sites are numbered by element in the order of the structure's list, and are given only where an element's atoms differ by 0.05 e or more.", "A Bader charge is not an oxidation state: in a salt it's usually smaller, and in an alloy it also counts how the atoms share the space.", "Our own script averages the atoms' charges, and gives any maximum of the density on a bond between two like atoms of a non-metal or metalloid to those atoms.", "The values leave out spin–orbit coupling.", "The remaining notes are on the crystal's structure and ground state.", "Without a U, the gap in r²SCAN+rVV10 of a compound with moments on an open d shell can be several times too narrow.", "r²SCAN+rVV10 can choose the wrong magnetic order, or give one to a crystal that really has none."], "structure": {"cell": {"a": 7.328, "b": 10.441, "c": 12.285, "alpha": 68.87, "beta": 78.32, "gamma": 86.24}, "sites": [["N", "2i", 0.0013, 0.2702, 0.2858], ["N", "2i", 0.1482, 0.9508, 0.2597], ["N", "2i", 0.2162, 0.2133, 0.0875], ["N", "2i", 0.4865, 0.2185, 0.2162], ["H", "2i", -0.0089, 0.1076, 0.0769], ["H", "2i", 0.0066, 0.9353, 0.2845], ["H", "2i", 0.0411, 0.3595, -0.0136], ["H", "2i", 0.0475, 0.3587, 0.29], ["H", "2i", 0.1036, 0.768, 0.6423], ["H", "2i", 0.1625, 0.6081, 0.8388], ["H", "2i", 0.1491, 0.7851, 0.8172], ["H", "2i", 0.1471, 0.8838, 0.1145], ["H", "2i", 0.1713, 0.4206, 0.0648], ["H", "2i", 0.1877, 0.1207, 0.9629], ["H", "2i", 0.2064, 0.8652, 0.3118], ["H", "2i", 0.3572, 0.956, 0.1155], ["H", "2i", 0.3484, 0.6652, 0.9533], ["H", "2i", 0.4142, 0.3231, 0.9325], ["H", "2i", 0.4253, 0.8631, 0.7776], ["H", "2i", 0.4431, 0.4104, 0.0945], ["H", "2i", 0.4822, 0.1588, 0.0198], ["H", "2i", 0.4753, 0.7304, 0.7348], ["Hg", "2i", 0.1705, 0.3391, 0.7232], ["Fe", "2i", 0.216, 0.1288, 0.2897], ["Sb", "2i", 0.2941, 0.5749, 0.3708], ["Sb", "2i", 0.4301, 0.1761, 0.5304], ["C", "2i", 0.0691, 0.6963, 0.8255], ["C", "2i", 0.0925, 0.3326, 0.07], ["C", "2i", 0.1435, 0.1046, 0.0578], ["C", "2i", 0.2055, 0.9655, 0.1333], ["C", "2i", 0.4089, 0.252, 0.0243], ["C", "2i", 0.494, 0.6866, 0.9081], ["S", "2i", 0.1519, 0.6031, 0.1991], ["S", "2i", 0.1478, 0.35, 0.4972], ["S", "2i", 0.2546, 0.0153, 0.4868], ["S", "2i", 0.3242, 0.1009, 0.7461], ["S", "2i", 0.413, 0.5144, 0.7005]], "relaxed_in": "r²SCAN+rVV10", "starting_structure": "a measured one from the Crystallography Open Database"}, "values": {"mean_charges_e": {"N": -1.16, "H": 0.16, "Hg": 0.54, "Fe": 1.28, "Sb": 1.17, "C": 0.32, "S": -0.87}, "charges_of_unlike_sites_e": {"N1": -1.18, "N2": -1.16, "N3": -1.12, "N4": -1.17, "H1": 0.03, "H2": 0.42, "H3": 0.03, "H4": 0.43, "H5": 0.42, "H6": 0.05, "H7": 0.01, "H8": 0.05, "H9": 0.04, "H10": 0.04, "H11": 0.39, "H12": 0.03, "H13": 0.03, "H14": 0.06, "H15": 0.41, "H16": 0.03, "H17": 0.02, "H18": 0.41, "S1": -0.8, "S2": -0.85, "S3": -0.94, "S4": -0.88, "S5": -0.85}, "mean_basin_volumes_Å3": {"N": 11.8, "H": 5.4, "Hg": 24.3, "Fe": 11.8, "Sb": 25.9, "C": 7.6, "S": 30.3}}, "ground_state": {"method": "r²SCAN+rVV10", "program": "our DFT code", "energy_above_hull_meV_per_atom": 98, "magnetic_order": "antiferromagnetic"}, "run_times": {"this_property": ["Our DFT code, r²SCAN+rVV10 single point with Bader charges (74 atoms, 48 k-points, spin-polarised): 6.3 min on 16 vCPUs (AMD EPYC)."]}}